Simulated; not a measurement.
{"formula": "KBOF2", "space_group": "P2_1/c", "property": "point defect", "of": {"defect": "Ba on K's site", "site": ["K", "4e", 0.347, 0.7163, 0.8527]}, "method": {"name": "r²SCAN supercell at one k-point, searched from several starting structures in PBEsol, corrected for its size, and set against HSE06's band edges", "program": "VASP 6.6.1, with our DFT code for the band edges and the permittivity, and pydefect 0.10.1 for the correction"}, "notes": ["The remaining notes are on the crystal's structure and ground state.", "The gap in r²SCAN is typically 20 to 30% too narrow, by our tests."], "caution": "Some of these results are doubtful; see the notes after them.", "values": {"host_band_gap_eV": 8.11, "stable_charges": [1, 0], "further_charges_may_be_stable": true, "transition_levels": [{"charges": "+1/0", "above_valence_band_eV": 6.61, "below_conduction_band_eV": 1.5, "kind": "electron localised at the defect"}], "formation_energy_with_fermi_level_at_valence_band_top_eV": {"+1": -3.87, "0": 2.74}, "formation_energy_with_fermi_level_in_mid_gap_eV": 0.18, "growth_for_these_energies": {"favours_the_defect": "most", "chemical_potentials_from_elements_at_0_K_eV": {"Ba": -3.69, "K": -1.69}, "in_equilibrium_with": ["solid B₆O from the Materials Project", "solid BaF₂ from the Materials Project", "solid BaB₂O₃F₂ from our own calculations"]}, "unpaired_electrons": {"+1": 0, "0": 1}, "capture_of_a_carrier": {"charge_before": 0, "captures": "hole", "zero_phonon_line_eV": 6.61, "relaxation_energy_eV": 1.09, "mean_phonon_energy_meV": 67, "huang_rhys_factor": null, "classical_barrier_to_nonradiative_capture_eV": 7.02, "emission_peak_if_radiative_eV": 5.52, "emission_width_at_300_K_eV": 0.68}}, "structure": {"cell": {"a": 9.732, "b": 6.919, "c": 15.077, "beta": 128.7}, "sites": [["K", "4e", 0.1039, 0.0928, 0.431], ["K", "4e", 0.2852, 0.5664, 0.5823], ["K", "4e", 0.347, 0.7163, 0.8527], ["B", "4e", 0.0844, 0.1476, 0.1762], ["B", "4e", 0.2859, 0.1079, 0.6913], ["B", "4e", 0.346, 0.2332, 0.8654], ["O", "4e", 0.1414, 0.2386, 0.6256], ["O", "4e", 0.1999, 0.1392, 0.2967], ["O", "4e", 0.3576, 0.0828, 0.8062], ["F", "4e", 0.051, 0.549, 0.6313], ["F", "4e", 0.0896, 0.7152, 0.3665], ["F", "4e", 0.2292, 0.5818, 0.1357], ["F", "4e", 0.3431, 0.1514, 0.9531], ["F", "4e", 0.421, 0.1662, 0.6827], ["F", "4e", 0.4902, 0.6547, 0.0692]], "relaxed_in": "r²SCAN", "starting_structure": "a measured one from the Crystallography Open Database"}, "ground_state": {"method": "r²SCAN", "program": "our DFT code", "energy_above_hull_meV_per_atom": 0, "magnetic_order": "none"}, "notes_on_the_results": {"notes": ["Charges from +1 to −1 were calculated, in a supercell of 120 atoms whose images lie 11.9 Å apart. There, at one mean-value k-point, away from Γ, VASP relaxed 14 defect structures with PBEsol, and then, with r²SCAN, the best at each charge that the defect held. A relaxation stops, often at its first step in the second functional, once it is predicted to gain under 4 meV more in the first or 8 meV in the second, and that gain is counted. One that runs out of steps may have up to 50 meV left. The size correction (after Kumagai and Oba) uses a static permittivity of 4.8 to 5.6 by axis. Of three sites it is on the one that is lowest at a charge of +1, by 0.01 and 0.19 eV in PBEsol. Its other charges were started only there, and on another site its levels may differ.", "Aligned by the mean electrostatic potential, HSE06's valence-band top lies 0.93 eV below r²SCAN's, and its conduction-band bottom 0.23 eV above r²SCAN's, whose gap is 6.96 eV with the supercell's settings. Unless it is said below, a deep level stays put while those edges move, so its depth changes by that edge's shift.", "At the level (+1/0) the electron is localised on a single Ba (one with 8 F and 2 O neighbours). Its energy is taken from the orbital that it fills, in the distorted cell with that orbital empty, since r²SCAN would spread it out, and moves with the conduction-band bottom from r²SCAN to HSE06. It isn't known whether the defect can turn negative, since no starting structure put a second electron into the first one's distortion.", "At a charge of +1, it has 7 F at 2.63 to 2.91 Å and 2 O at 2.67 to 2.72 Å, where K had 2 O at 2.65 to 2.70 Å and 7 F at 2.65 to 3.05 Å. At a charge of 0 the defect has the localised electron. 67% of its orbital is on one Ba, with 19% on one K nearby. The Ba's 8 bonds to F, of 2.63 to 3.29 Å, change by between −0.27 and +0.43 Å, and its 2 bonds to O, of 2.67 to 2.72 Å, lengthen by between 0.05 and 0.08 Å. The Ba moves 0.26 Å relative to those neighbours.", "At a charge of 0 the defect can capture a hole from the valence-band top, which frees 6.61 eV. The atoms then move, by 5.2 amu^½ Å in mass-weighted distance, and give 1.09 eV to phonons, so the emission peaks at 5.52 eV. Of that relaxation, 0.50 eV is the correction for the cell's size, mostly for the ions' polarisation beyond it. The motion and its forces are only those within the cell. By the forces that set off that motion, the phonons' mean energy is 67 meV, and so the Huang–Rhys factor is 16. That makes the band 0.63 eV wide at half its height in the cold, and 0.68 eV at 300 K. The two states' parabolas cross 7.0 eV up, which is the classical barrier to capture without light. Any error in HSE06's gap passes into these energies. Stiff modes rule the phonons' mean energy, and far softer ones the atoms' motion, so that Huang–Rhys factor can't be trusted. The hole is taken from its band's edge, though by this method it first traps itself in this crystal, by 1.57 eV, which would lower the zero-phonon line by as much. In our tests in GaN, this method's emission peaks were 0.15 to 0.9 eV too low.", "At a charge of −1 the extra electrons spread widely from each of the search's usual starting structures that settled in PBEsol, whose conduction band lies too low. So four distorted starting structures were relaxed again at a k-point where that band lies 0.59 eV higher. None gave a settled structure with those electrons localised in the gap. A DX centre isn't ruled out.", "F₂ and O₂ are taken as no richer than at 1000 K and 1 bar, and all else is at 0 K. With the Fermi level less than 3.87 eV above the valence-band top its energy is below zero, so it would form until it had pushed the Fermi level back.", "Only the nearest neighbours are listed, so longer bonds may be left out. HSE06 often makes so wide a gap too narrow, by a few tenths of an eV or, in the widest, by over 2 eV, so levels may lie further from one edge or both than is given, and one just inside the true gap may be missed. The edges' error also passes into the formation energies of charged states, and of those with a shallow or localised carrier."], "on_the_method": {"known_error": "Twenty donors' levels were 0.15 eV from measured ones on average, but the seven deeper than 0.1 eV were 0.4 off and the worst 1.4; formation energies were 0.5 eV off for Schottky and Frenkel pairs, nearly all in halides, and a like calculation of neutral oxygen vacancies was 0.8 eV off."}}, "run_times": {"this_property": ["Our DFT code, r²SCAN single point (60 atoms, 12 k-points): 32 s on 4 vCPUs (Intel Xeon Platinum 8375C).", "Our DFT code, HSE06 single point (60 atoms, 8 k-points): 3.5 min on 32 vCPUs (Intel Xeon).", "Our DFT code, r²SCAN single point with band energies (60 atoms, 45 k-points, bands at 4 k-points): 18 s on 16 vCPUs (Intel Xeon).", "Our DFT code, r²SCAN DFPT Γ-point phonons, permittivity and Born charges with their ground state (60 atoms, 12 k-points, further k-points of its own for the field's response): 9 s on one H100 GPU.", "pydefect, finite-size charge corrections, 22 runs: 2 to 6 s each on 4 vCPUs, summing to 71 s.", "Its runs, timed or not, include those on the perfect crystal, and any on an element, but not those behind its hull of competing phases."]}}